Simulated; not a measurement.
{"formula": "PdSb2O6", "space_group": "P-31m", "property": "magnetic ground state among collinear orders", "method": {"name": "r²SCAN", "program": "dft", "known_error": "On insulators without a U in our tests, it told rightly whether a magnet has a net moment or is an antiferromagnet in 124 of 135, missed measured ordered moments by 0.4 μB on average, and gave an order to 9 of 22 that really have none. Its competing phases and elements may have used one too. Put on one zero, their energies agreed within 0.13 meV per atom in nine of ten, but about one magnetic run in fifty ended in another state."}, "notes": ["The moments are spins alone, and a site's is that within a sphere whose radius is about 0.4 of its atom's shortest bond.", "The values with spin–orbit coupling rest on a further run, with no atom moved and the spins started along c. All the others leave it out."], "caution": "Some of these results are doubtful; see the notes after them.", "values": {"magnetic_order": "antiferromagnetic", "kind_of_order_is_decided_in_this_method": true, "net_moment_μB_per_formula_unit": 0.0, "site_moments_μB": {"Pd": [1.37, -1.37], "O": [0.06, -0.06]}, "with_spin_orbit": {"sizes_of_spin_moments_μB": {"Pd": 1.36}}, "without_it_on_the_same_k_points": {"sizes_of_spin_moments_μB": {"Pd": 1.37}}, "list_of_orders": [{"order": "the ground state's order (spins opposed in all of the Pd–Pd pairs at 4.63 Å and none at 5.25 Å)", "energy_meV_per_magnetic_atom": -36}, {"order": "spins opposed in none of the Pd–Pd pairs at 4.63 Å and 2/3 at 5.25 Å", "energy_meV_per_magnetic_atom": -25}, {"order": "spins opposed in all of the Pd–Pd pairs at 4.63 Å and 2/3 at 5.25 Å", "energy_meV_per_magnetic_atom": -12.0}, {"order": "spins opposed in half of the Pd–Pd pairs at 4.63 Å and 2/3 at 5.25 Å", "energy_meV_per_magnetic_atom": -5.6}, {"order": "parallel spins", "energy_meV_per_magnetic_atom": 0}]}, "structure": {"cell": {"a": 5.254, "c": 4.631}, "sites": [["Pd", "1a", 0, 0, 0], ["Sb", "2d", "1/3", "2/3", 0.5], ["O", "6k", 0.3616, 0, 0.2691]], "relaxed_in": "r²SCAN", "starting_structure": "a calculated one, made by putting other elements into a structure from the Materials Project or the Crystallography Open Database and relaxing it with the learned potential PET-OMat"}, "ground_state": {"method": "r²SCAN", "program": "dft", "energy_above_hull_meV_per_atom": 15}, "notes_on_the_results": {"notes": ["By their coarse meshes of k-points, the list's energies can be several meV off.", "The crystal lies 15 meV per atom above another structure of this formula, one built by analogy with a form of NiSb₂O₆, in space group P4_2/mnm.", "Spins are opposed in all of the Pd–Pd pairs at 4.63 Å and in none at 5.25 Å. The spins form alternating (001) layers, 4.6 Å apart.", "This is the lowest state found from six collinear starts. The list's distances and energies, per Pd, are from rougher runs with fewer k-points, on the structure relaxed from parallel spins. With the full k-points, and relaxed only where that promised a gain, this state lies 36 meV per Pd below parallel spins. Relaxing this order promised next to no gain, so its structure is the one to which the parallel start relaxed. The list leaves out the state without moments, which lies at +763.", "Without a U, the gap in r²SCAN of a compound with moments on an open d shell can be several times too narrow."]}}